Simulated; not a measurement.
{"formula": "GaMoO4", "space_group": "I4_1md", "property": "magnetic ground state among collinear orders", "method": {"name": "r²SCAN+U (U = 2.7 eV on Mo)", "program": "dft", "known_error": "On oxides and halides with a U in our tests, it told rightly whether a magnet has a net moment or is an antiferromagnet in 158 of 184, missed measured ordered moments by 0.3 μB on average, and gave an order to 10 of 11 that really have none. Its competing phases and elements may have used one too. Put on one zero, their energies agreed within 0.13 meV per atom in nine of ten, but about one magnetic run in fifty ended in another state."}, "notes": ["The moments are spins alone, and a site's is that within a sphere whose radius is about 0.4 of its atom's shortest bond. That holds only a third to three quarters of a 4d or 5d ion's spin.", "A label such as O2 counts that element's sites, in the structure's order.", "The gap in r²SCAN+U may be too narrow, but a U on Mo or W can also open a gap in a crystal that is really a metal.", "A U can give moments to a compound with one d electron that really has none, as it does the metal SrVO₃, and VO₂, whose ions really pair."], "caution": "Some of these results are doubtful; see the notes after them.", "structure": {"cell": {"a": 6.411, "c": 6.196}, "sites": [["Ga", "4a", 0, 0, 0], ["Mo", "4a", 0, 0, 0.4819], ["O", "8b", 0, 0.1938, 0.2479], ["O", "8b", 0, 0.206, 0.7631]], "relaxed_in": "r²SCAN+U (U = 2.7 eV on Mo)", "starting_structure": "a calculated one from the Alexandria database"}, "values": {"magnetic_order": "antiferromagnetic", "kind_of_order_is_decided_in_this_method": true, "net_moment_μB_per_formula_unit": 0.0, "site_moments_μB": {"Mo": [0.54, -0.54], "O2": [0.03, -0.03]}, "list_of_orders": [{"order": "the ground state's order (spins opposed in all of the Mo–Mo pairs at 3.56 Å and none at 5.49 Å)", "energy_meV_per_magnetic_atom": -9.3}, {"order": "spins opposed in 3/4 of the Mo–Mo pairs at 3.56 Å and half at 5.49 Å", "energy_meV_per_magnetic_atom": -7.3}, {"order": "spins opposed in 1/4 of the Mo–Mo pairs at 3.56 Å and half at 5.49 Å", "energy_meV_per_magnetic_atom": -4.7}, {"order": "spins opposed in half of the Mo–Mo pairs at 3.56 Å and half at 5.49 Å", "energy_meV_per_magnetic_atom": -4.6}, {"order": "parallel spins", "energy_meV_per_magnetic_atom": 0}]}, "ground_state": {"method": "r²SCAN+U", "program": "dft", "energy_above_hull_meV_per_atom": 20}, "notes_on_the_results": {"notes": ["By their coarse meshes of k-points, the list's energies can be several meV off.", "Spins are opposed in all of the Mo–Mo pairs at 3.56 Å. The spins form alternating (110) layers, 2.3 Å apart.", "This is the lowest state found from seven collinear starts. The list's distances and energies, per Mo, are from rougher runs with fewer k-points, on the structure relaxed from parallel spins. With the full k-points, and relaxed only where that promised a gain, this state lies 9.3 meV per Mo below parallel spins. Relaxing this order promised next to no gain, so its structure is the one to which the parallel start relaxed. The list leaves out further states, from −4.0 up.", "The electrons with a U may settle in several states, and this is the lowest that a search found in this cell."]}}